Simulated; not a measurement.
{"formula": "CaZnGa", "space_group": "P-6m2", "property": "plasma frequency and Fermi velocity", "method": {"name": "r²SCAN", "program": "The DFT code and BoltzTraP2 26.3.1", "known_error": "In our tests on 28 metals, its plasma frequencies missed the measured ones by 13% in the median and were mostly too high, most of all in the magnets Fe and FeSn, at 1.7 and 2.6 times the measured."}, "notes": ["BoltzTraP2 interpolated the bands from 270 irreducible k-points. The sums over the Fermi surface are at 300 K, without spin–orbit coupling. The plasma frequency is Drude's, unscreened. All electrons are taken to have one mean free path λ, which isn't calculated. Correlations that make electrons heavier are left out."], "caution": "The crystal's structure or ground state is in some doubt; see the notes after the results.", "structure": {"cell": {"a": 4.46, "c": 3.681}, "sites": [["Ca", "1a", 0, 0, 0], ["Zn", "1d", "1/3", "2/3", 0.5], ["Ga", "1f", "2/3", "1/3", 0.5]], "relaxed_in": "r²SCAN", "starting_structure": "a calculated one from the Alexandria database"}, "values": {"plasma_frequency_eV": 5.48, "rms_fermi_velocity_1e5_m_per_s": 7.95, "resistivity_times_mean_free_path_1e-16_ohm_m2": 14.1, "lowest_plasma_frequency_eV": 4.28, "highest_plasma_frequency_eV": 7.32, "resistivity_times_mean_free_path_along_best_axis_1e-16_ohm_m2": 8.33, "resistivity_times_mean_free_path_along_worst_axis_1e-16_ohm_m2": 21.6}, "ground_state": {"method": "r²SCAN", "program": "dft", "energy_above_hull_meV_per_atom": 23, "magnetic_order": "none"}, "notes_on_the_results": {"notes": ["The plasma frequency is 4.28 eV in the ab plane and 7.32 along c, with a root mean square of 5.48. On their own k-mesh, these sums have 0.39 states per eV and atom at the Fermi level.", "The resistivity times λ is 21.6 × 10⁻¹⁶ Ω m² in the ab plane and 8.33 along c, with a harmonic mean of 14.1.", "The remaining notes are on the crystal's structure and ground state.", "The crystal lies 23 meV per atom above another structure of this formula, one from our own calculations in space group Imm2."]}, "run_times": {"this_property": ["r²SCAN single point with band energies, 3 runs (3 atoms, 891 k-points): from 14 s (bands at 320 k-points) to 21 s (bands at 270 k-points) on 4 vCPUs (Intel Xeon), summing to 53 s.", "BoltzTraP2, band interpolation and Boltzmann transport, 2 runs (3 atoms, 4 bands): 8 s (112 irreducible k-points) and 8 s (270 irreducible k-points) on 4 vCPUs (Intel Xeon).", "Together these used 4.6 vCPU-minutes."]}}